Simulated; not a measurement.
{"formula": "Sr2RhHfO6", "space_group": "C2/m", "property": "plasma frequency and Fermi velocity", "method": {"name": "r²SCAN", "program": "The DFT code and BoltzTraP2 26.3.1", "known_error": "In our tests on 28 metals, its plasma frequencies missed the measured ones by 13% in the median and were mostly too high, most of all in the magnets Fe and FeSn, at 1.7 and 2.6 times the measured."}, "notes": ["BoltzTraP2 interpolated the bands from 418 irreducible k-points. The sums over the Fermi surface are at 300 K, without spin–orbit coupling. The plasma frequency is Drude's, unscreened. All electrons are taken to have one mean free path λ, which isn't calculated. Correlations that make electrons heavier are left out.", "These are the figures of the magnetic order that is given, and can change much with that order.", "The remaining notes are on the crystal's structure and ground state.", "Without a U, r²SCAN can turn an insulating oxide or halide with moments into a metal.", "The magnetic orders were compared without spin–orbit coupling, which is strong on Rh, and can change which is lowest.", "r²SCAN can give a metal moments that are too large, or that the real one lacks, and can choose the wrong order."], "values": {"plasma_frequency_eV": 1.85, "rms_fermi_velocity_1e5_m_per_s": 2.12, "resistivity_times_mean_free_path_1e-16_ohm_m2": 32.0, "lowest_plasma_frequency_eV": 1.81, "highest_plasma_frequency_eV": 1.89, "resistivity_times_mean_free_path_along_best_axis_1e-16_ohm_m2": 31.2, "resistivity_times_mean_free_path_along_worst_axis_1e-16_ohm_m2": 33.1, "spin_polarisation_of_current_percent": -100}, "structure": {"cell": {"a": 9.782, "b": 5.649, "c": 5.696, "beta": 125.46}, "sites": [["Sr", "4i", 0.2511, 0, 0.7546], ["Rh", "2a", 0, 0, 0], ["Hf", "2d", 0, 0.5, 0.5], ["O", "4i", 0.2453, 0, 0.2998], ["O", "8j", 0.0287, 0.2461, 0.7829]], "relaxed_in": "r²SCAN", "starting_structure": "a calculated one, made by putting other elements into a structure from the Materials Project or the Crystallography Open Database and relaxing it with the learned potential PET-OMat"}, "ground_state": {"method": "r²SCAN", "program": "dft", "energy_above_hull_meV_per_atom": 0, "magnetic_order": "ferromagnetic"}, "notes_on_the_results": {"notes": ["The plasma frequency is 1.89 eV along b, 1.85 at 11° from [10−1] and 1.81 at 24° from [101], with a root mean square of 1.85.", "The resistivity times λ is 31.2 × 10⁻¹⁶ Ω m² at 10° from a, 31.6 along b and 33.1 at 10° from the normal to the ab plane, with a harmonic mean of 32.0.", "The mean plasma frequency is 0.00 eV for the majority spin and 1.85 eV for the minority spin, which add in squares. In these sums the two spins have 0.00 and 0.37 states per eV and atom. With one relaxation time, the current's spin polarisation is 100%, in favour of the minority spin."]}, "run_times": {"this_property": ["r²SCAN single point with band energies, 3 runs (10 atoms, 800 k-points, spin-polarised): from 20 s (bands at 150 k-points) to 40 s (bands at 320 k-points) on 16 vCPUs (AMD EPYC), summing to 88 s.", "BoltzTraP2, band interpolation and Boltzmann transport, 2 runs (10 atoms, 5 bands): 4 s (150 irreducible k-points) and 5 s (418 irreducible k-points) on 4 vCPUs (AMD EPYC).", "Together these used 24 vCPU-minutes."]}}